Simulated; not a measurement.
{"property": "core-level binding energies and their shifts (XPS)", "surface": "bare GaN(10-10)", "species": "HNMe2 (dimethylamine), adsorbed whole. Its N is bonded to 1 Ga of the surface. It donates 1 hydrogen bond.", "structure_from": "r²SCAN+rVV10 in our DFT code relaxed it, after a search with a learned potential. It's the lowest structure found in which the adsorbate stays whole, and its reactions, which may lead lower, weren't searched for. In that functional it lies at -2.02 eV from the clean slab and the free adsorbate.", "series": ["Core levels after adsorption of HNMe2 on the bare nonpolar faces of hexagonal semiconductors, changing the compound", "Core levels after adsorption of HNMe2 on GaN(10-10), changing how the surface is ended"], "slab": "The slab was cut from the bulk crystal, with 4 bilayers and a bare, relaxed back. The lowest 2 are held. Here its cell has 48 Ga, 49 N, 2 C and 7 H in all, on 0.99 nm², which makes 1.01 of the added species per nm².", "definition": "A binding energy is the energy that takes one electron out of that atom's core shell, with the other electrons relaxed and the nuclei held, as in the main line of an X-ray photoelectron spectrum (XPS). It counts from the clean face's vacuum level, with the substrate's own lines held where they are on the clean face, as spectra are aligned in practice. A measured spectrum counts from the sample's Fermi level, and so lies several eV lower, so it's the distances between the lines here, the substrate's included, that compare with one. A shift is this line less the other, so that a positive one is a higher binding energy. Its initial-state part is the change in the depth of the shell's Kohn–Sham level without a hole, and its final-state part is the rest, which is negative where the hole is better screened. Satellites, multiplets and vibrations are left out.", "method": "Plane-wave PAW DFT in VASP 6.6.1, in r²SCAN, HSE06 and PBEsol, all on that one structure, with a cutoff of 450 eV, real-space projectors, Gaussian smearing of 0.05 eV, the Γ point, and the Coulomb kernel cut off across the vacuum. The PAW files are Ga_d, N_GW, C and H. Each energy is the difference of two self-consistent total energies, with and without the hole (ΔSCF). The hole is spherical and has no spin, and the rest of the core is frozen. The runs have no spin. The electron leaves the slab. Our own classical correction turns the thin slab, with a hole in every cell, into a thick solid with one hole. It treats the hole as a charge in a layered dielectric (after Komsa and Pasquarello, Phys. Rev. Lett. 110, 095505, 2013), whose permittivity is the slab's own answer to a field in r²SCAN. With a hole the bands' fillings are held, with few or no empty bands, so VASP's warnings of too few bands and of their order are expected. The energy is minimised until a step gains under 3 meV, or for at most 16 steps (twice, if those still gain over 30), in PBEsol from the ground state's orbitals, and then in each other functional from the last one's. That aims at the state which grows out of the ground state, though where the hole pulls an empty level down, electrons can drift into it. Charges are Bader's, from critic2, and count the hole's own. They're only a rough guide to a shift, since a hole makes its atom's basin swell, and the border between two atoms of one element moves easily. So a species' gain of Bader electrons overstates what the hole draws from the slab, most of all where its atom is bonded to the surface. A bond here is a distance within about 0.4 Å of the sum of two covalent radii.", "scale": "The calculation gives only differences, so each functional is made to match one measured line of each element, which no shift depends on: N 1s at 405.52 eV in NH3 gas (as given by Jana and Herbert, 2023); C 1s at 290.84 eV in CH4 gas (as given by Wang and Chong, 2025); Ga 2p3/2 at 1116.4 eV from the Fermi level in gallium (as given by the X-Ray Data Booklet), with HSE06 made to match r²SCAN on GaMe3 gas instead. ", "known_errors": "Our lab check was on OH, water and small molecules on oxides, half of them on TiO₂. r²SCAN missed 14 measured shifts between two lines of one element in one sample by 0.30 eV on average, or 11% of their mean size (HSE06 by 0.31 eV and PBEsol by 0.29 eV), and by 1.1 at most, and had the right sign in 14 of the 14 of 0.2 eV or more. It missed 4 distances between lines of unlike elements by 0.34 eV on average, or 0.16% (HSE06 by 0.26 eV and PBEsol by 0.53 eV), and by 0.5 at most. That met our own marks. It had no case like this one, with such a species on this sort of substrate, so these values' errors may be larger. The scale of Ga is set in a metallic crystal, and carries over to other materials less well. On such scales r²SCAN's binding energies of gases were off from measurements by -0.1 to +0.1 eV for Sn, -1.2 to -0.3 eV for Ti, -1.1 to -0.3 eV for Cr, +0.3 to +0.4 eV for Fe and +0.2 to +0.9 eV for Co (at most 0.3%), and no other element was tested. A distance between such a line and another element's has that error too, and shifts between like compounds should be surer. On the molecules by which we chose the PAW files, r²SCAN's shifts differed on average from those of all-electron PySCF, whose whole core relaxes, by 0.04 eV for N (1%; 8 molecules; 0.02 eV in the final-state part alone), 0.05 eV for C (1%; 10 molecules; 0.03 eV in the final-state part alone) and 0.04 eV for Ga (2%; 4 molecules; 0.29 eV in the final-state part alone). In tests on a few insulators and semiconductors, a line moved by 0.03 eV on average and 0.16 at most with the holes twice as far apart, at the same coverage (21 holes, in PBEsol); by 0.03 eV on average and 0.10 at most with a thicker slab (9 holes, in PBEsol); by 0.01 eV on average and 0.08 at most with a finer k-mesh (15 holes, in PBEsol); by 0.03 eV on average and 0.13 at most with a cutoff of 600 eV and exact projectors (9 holes, in r²SCAN). Between our thin slabs of one compound, the distance of the substrate's own lines from each other varies by up to about 0.4 eV (0.7 in SrTiO₃). No shift of a surface species from a free molecule was checked against measurements, and such a one also has the error of the face's vacuum level. The lines are for this coverage, and include the field of the species in the other cells. In three PBEsol tests outside metals, a quarter of the coverage moved a line by 0.14 to 0.37 eV, or 14 to 27% of the species' change to the vacuum level. A line also depends on its structure: bonds 0.02 Å shorter moved one molecule's Hf 4f by 0.22 eV.", "substrate": {"about": "Its own lines are of a hole on one atom near the clean slab's middle, which is only 5 Å under its outermost atoms, moved by their initial-state shifts to the mean of that element's atoms there.", "binding_energy_eV": {"Ga 2p3/2": {"r²SCAN": 1121.56, "HSE06": 1121.52, "PBEsol": 1121.49}, "N 1s": {"r²SCAN": 401.79, "HSE06": 401.79, "PBEsol": 402.08}}, "electronic_permittivity_in_the_slab's_middle_in_r²SCAN": 6.0, "change_of_the_vacuum_level_from_the_clean_face's_in_r²SCAN_eV": -1.03}, "lines": [{"line": "N 1s", "atom": "N1", "which_is": "N in HNMe2, bonded to H and 2 C, and to Ga of the surface", "atoms_like_it_with_itself": 1, "bond_lengths_ang": {"H": [1.04], "C": [1.47, 1.47], "surface Ga": [2.05]}, "hydrogen_bonds": ["donated to N, 1.92 Å from the H"], "height_over_the_clean_face's_outermost_heavy_atom_ang": 1.7, "binding_energy_eV": {"r²SCAN": 405.32, "HSE06": 405.35, "PBEsol": 405.39}, "shifts": [{"from": "the substrate's own line", "eV": {"r²SCAN": 3.53, "HSE06": 3.57, "PBEsol": 3.31}, "initial-state_part_in_r²SCAN_eV": 2.14, "final-state_part_in_r²SCAN_eV": 1.39}, {"from": "free HNMe2's N bonded to H and 2 C", "eV": {"r²SCAN": 0.46, "HSE06": 0.48, "PBEsol": 0.43}, "initial-state_part_in_r²SCAN_eV": 2.61, "final-state_part_in_r²SCAN_eV": -2.15}], "in_r²SCAN": {"bader_charge_without_and_with_the_hole_e": [-1.23, -1.24], "species'_gain_of_bader_electrons_with_the_hole": 0.27, "correction_for_the_hole's_images_already_included_eV": 3.48}}, {"line": "C 1s", "atom": "C2", "which_is": "C in HNMe2, bonded to 3 H and N", "atoms_like_it_with_itself": 2, "bond_lengths_ang": {"H": [1.09, 1.09, 1.09], "N": [1.47]}, "height_over_the_clean_face's_outermost_heavy_atom_ang": 2.5, "binding_energy_eV": {"r²SCAN": 291.49, "HSE06": 291.52, "PBEsol": 291.4}, "shifts": [{"from": "free HNMe2's C bonded to 3 H and N", "eV": {"r²SCAN": 0.09, "HSE06": 0.1, "PBEsol": -0.01}, "initial-state_part_in_r²SCAN_eV": 1.69, "final-state_part_in_r²SCAN_eV": -1.6}], "in_r²SCAN": {"bader_charge_without_and_with_the_hole_e": [0.32, -0.79], "species'_gain_of_bader_electrons_with_the_hole": 0.17, "correction_for_the_hole's_images_already_included_eV": 3.61}}, {"line": "Ga 2p3/2", "atom": "Ga3", "which_is": "surface Ga bonded to 3 N, and to N of the species", "atoms_like_it_with_itself": 1, "bond_lengths_ang": {"N": [1.85, 1.95, 1.95], "species N": [2.05]}, "height_over_the_clean_face's_outermost_heavy_atom_ang": -0.1, "binding_energy_eV": {"r²SCAN": 1121.79, "HSE06": 1121.78, "PBEsol": 1121.7}, "shifts": [{"from": "the substrate's own line", "eV": {"r²SCAN": 0.23, "HSE06": 0.26, "PBEsol": 0.21}, "initial-state_part_in_r²SCAN_eV": 0.08, "final-state_part_in_r²SCAN_eV": 0.15}], "in_r²SCAN": {"bader_charge_without_and_with_the_hole_e": [1.61, 1.93], "correction_for_the_hole's_images_already_included_eV": 3.14}}], "agreement_of_the_functionals": {"shifts_whose_sign_they_agree_on": 3, "shifts_whose_sign_they_disagree_on": 0, "other_shifts_within_0.1_eV_of_zero_in_one_or_more": 1, "their_mean_span": "0.11 eV, or 11% of the shifts' mean size"}, "clean_face's_top_atoms'_binding_energies_in_r²SCAN_eV": ["N bonded to 3 Ga, 0.0 Å deep: 400.98", "Ga bonded to 3 N, 0.3 Å deep: 1122.21", "Ga bonded to 4 N, 0.8 Å deep: 1121.22", "N bonded to 4 Ga, 0.9 Å deep: 402.21"], "structure": {"about": "In Å, with z along the outward normal. The atoms with lines are numbered, and the rest of the species and the slab's nearest atoms follow.", "cell_ang": [[10.845, 0.0, 0.0], [-4.937, 9.095, 0.0], [0.0, 0.0, 23.0]], "atoms": ["N1 0.00 0.00 0.00", "C2 0.95 0.82 0.77", "Ga3 -0.47 0.88 -1.79", "C -1.20 -0.34 0.77", "H -0.94 -0.70 1.77", "H -1.85 0.53 0.86", "H -1.73 -1.15 0.26", "H 0.47 -0.87 -0.32", "H 1.92 0.81 0.25", "H 1.11 0.40 1.77", "H 0.58 1.84 0.86", "N -1.36 2.50 -1.70", "N 1.10 -2.03 -1.72", "N -1.51 -0.53 -2.64", "N 1.27 0.98 -2.64", "Ga -3.30 -0.57 -2.03", "Ga 2.28 2.45 -2.03", "Ga -0.60 -2.24 -2.57", "Ga 2.21 -0.72 -2.57", "Ga -3.02 2.29 -2.53", "Ga -0.28 3.79 -2.53", "N 3.89 -0.52 -1.73", "N -1.68 -3.54 -1.73", "Ga -1.82 0.06 -4.51", "Ga 0.94 1.56 -4.51", "N -4.15 1.00 -1.74", "N 1.43 4.02 -1.74", "Ga 1.96 -3.61 -2.01"]}, "run_times": ["the ground state of a slab in VASP, in PBEsol and then r²SCAN and then HSE06, with its answer to a field (106 atoms): 1,719 s on 16 vCPUs (AMD EPYC).", "a core hole of a slab in VASP, in PBEsol and then r²SCAN and then HSE06, 3 runs (106 atoms): 819 to 1,683 s each on 16 vCPUs (AMD EPYC, Intel Xeon)."]}